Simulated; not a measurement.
{"formula": "Sr2AlVO6", "space_group": "Fm-3m", "property": "large polarons", "method": {"name": "r²SCAN, by Fröhlich's model and Feynman's solution of it, from the band masses, the Born charges and the vibrations at Γ", "program": "dft", "known_error": "In our tests on six simple semiconductors and halides, the electrons' coupling lay within 20% of the value that follows from measurements in five (listed by Devreese, arXiv:cond-mat/0004497) and was half of it in CuCl (whose measured phonon we took from memory), and holes, edges of d or f bands and compounds of Pb, Bi or Po weren't tested."}, "notes": ["Masses are in electron masses, at the polar phonons' energy from each band edge, and α is the Fröhlich coupling. The model leaves out short-range forces, which can trap a carrier whatever its α.", "The remaining notes are on the crystal's structure and ground state.", "The gap in r²SCAN is typically 20 to 30% too narrow, by our tests."], "structure": {"cell": {"a": 7.591}, "sites": [["Sr", "8c", 0.25, 0.25, 0.25], ["Al", "4a", 0, 0, 0], ["V", "4b", 0.5, 0.5, 0.5], ["O", "24e", 0.252, 0, 0]], "relaxed_in": "r²SCAN", "starting_structure": "a calculated one from the Open Quantum Materials Database"}, "values": {"electron_frohlich_coupling": 2.6, "electron_polaron_binding_meV": 226, "electron_polaron_mass_m_e": 2.9, "hole_frohlich_coupling": 2.5, "hole_polaron_binding_meV": 217, "hole_polaron_mass_m_e": 2.9, "mean_longitudinal_polar_phonon_meV": 84}, "ground_state": {"method": "r²SCAN", "program": "dft", "energy_above_hull_meV_per_atom": 78, "magnetic_order": "none"}, "notes_on_the_results": {"notes": ["ε∞ is 5.55 and ε₀ is 40.5, and 1/ε∞ − 1/ε₀, as a mean over directions, is 0.155. The longitudinal polar modes that screen most lie between 67 and 93 meV.", "Electrons, at X: the conductivity mass is 1.5, and α uses ⟨√m⟩² = 1.7. Summed over the polar modes, α is 2.60, and with a mean phonon of 84 meV the length √(ħ/2mω) is 5.1 Å. That is only a few atomic spacings, so the model's values are rough, and the carrier may well trap itself and hop. The polaron is bound by 226 meV, and its mass is 2.9. With the band's anisotropy, the coupling is taken to add to the polaron's mass as α = 3.22 would in a round band. By direction and band, the masses run from about 0.96 to 7.0 or more, so one mass stands for them only roughly.", "Holes, at Γ: the conductivity mass is 1.7, and α uses ⟨√m⟩² = 1.6, over 3 bands. Summed over the polar modes, α is 2.50, and with a mean phonon of 84 meV the length √(ħ/2mω) is 5.4 Å. That is only a few atomic spacings, so the model's values are rough, and the carrier may well trap itself and hop. The polaron is bound by 217 meV, and its mass is 2.9. The bands' mixing, which is left out, would make the polaron heavier. By direction and band, the masses run from about 0.77 to 9.8 or more, so one mass stands for them only roughly."]}, "run_times": {"this_property": ["r²SCAN DFPT Γ-point phonons, permittivity and Born charges with their ground state (10 atoms, 5×5×5 k-mesh, further k-points of its own for the field's response): 48 s on 4 vCPUs (Intel Xeon).", "r²SCAN single point with band energies, 2 runs (10 atoms, 5×5×5 k-mesh): 7 s (bands at 49 k-points) and 8 s (bands at 56 k-points) on 4 vCPUs (Intel Xeon).", "Together these used 4.2 vCPU-minutes."]}}